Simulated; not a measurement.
{"material": "amorphous Ti₀.₈B₀.₂O₁.₆₃N₀.₁₈ on monolayer WS₂", "family": "amorphous insulators on monolayer channels", "design": {"channel": "WS2", "host": "Ti", "guest": "B", "share": 0.2, "nitrogen": 0.1}, "what": "one periodic stack of amorphous Ti₀.₈B₀.₂O₁.₆₃N₀.₁₈ and monolayer WS₂, with two interfaces", "formula": "Ti36W12B9H8N9O76S24", "method": "A stack is periodic, with one perfect trigonal prismatic sheet of 12 formula units between the two faces of a film of the insulator. The film was melted and quenched alone by the learned potential PET-MAD, with every mass set to 25 u, and four hydrogens on each face, which extra anions balance (two H₂O in an oxide). Restraints kept it within 21 Å, the anions apart, and each hydrogen on an anion near its face. That potential, with D3's dispersion, laid the sheet on the film and set the stack's height. Then r²SCAN+rVV10 relaxed its atoms for up to about eight steps at Γ, and r²SCAN at one other k-point lined up the sheet and the film's middle by the potentials at their atoms. The insulator's edges are medians over 6 cells of the glass alone, which PET-MAD quenched and r²SCAN relaxed. They are from PBE0 with 1/ε∞ of exact exchange, in one snapshot of PET-MAD's zero-point and 300 K vibrations. The sheet is cut from the 2H crystal, as r²SCAN+rVV10 relaxes that. Its edges are the free sheet's in HSE06, each moved as spin–orbit coupling moves r²SCAN's. The code is our DFT code, but for the crystal, the spin–orbit shifts and the glass's ε∞, which are VASP's.", "check_against_measurements": {"summary": "This method failed its check, against 20 barriers for holes by photoemission on MoS₂ and WS₂ of one or more layers. A change of insulator was 1.31 eV off (root mean square), where 0.5 was allowed and predicting no change gives 1.28. The values were 1.0 eV off, and the worst, one each of TiO₂ and ZnO, 2.5 eV. Three changes of channel on silica were 0.95 eV off, against 0.57. Six conduction edges by internal photoemission were from 0.4 eV too low to 1.4 eV too high. These figures are from before hydrogen was tethered to the anions in the melt. The channel's gap, which the barrier for electrons subtracts, is unchecked, as are the density, the permittivity and the bonds.", "properties": {}}, "caveats": ["The barriers rest on the dipoles of the film's faces, which the potential and the assumed amount of hydrogen set, and the standard errors leave that out. The potential feels no long-range field, and nothing keeps a film unpolarised. So a stack's barriers are for the film's middle, between faces whose own can differ by 2 eV. An insulator that is grown on a sheet may meet it quite differently, and its screening of the sheet's gap isn't included.", "A stack has a gap if r²SCAN gives it over 0.3 eV at its one k-point. The others are averaged in, and the mean is unsound if they are the majority.", "By our own rule, a cell is partly crystallised if its cations' strongest Bragg peak is over half a perfect crystal's. Glassy ones have 0.15 to 0.4 of it, and some lie between.", "The hybrid's gaps of these glasses can miss those of real films by about 2 eV either way. Silica's is 9.9 eV against a measured 8.9 (Afanas'ev and Stesmans, 2000).", "The quick quench leaves defects in some films, such as molecules of water, or silicon with under four anions."], "this_stack": {"electron_barrier_ev": 0.349, "hole_barrier_ev": 1.786, "r2scan_gap_at_one_k_point_ev": 1.93}, "mean_of_all_stacks": {"electron_barrier_ev": 0.033, "hole_barrier_ev": 2.101, "percent_with_a_gap": 100.0}, "partly_crystallised": false, "strongest_bragg_peak_of_the_cations": 0.177, "closest_pair_across_without_hydrogen": {"atoms": "S–O", "angstrom": 3.18}, "hydrogens_on_no_anion": 0, "oxygens_with_two_or_more_hydrogens": 0, "quench_ps": 14.1, "structure_from_learned_potential": {"lattice_angstrom": [[10.97, 0.0, 0.0], [-5.485, 9.5, 0.0], [0.0, 0.0, 24.679]], "sites_fractional": [["W", 0.1736, 0.6764, 0.0607], ["S", 0.8413, 0.3428, 0.9975], ["S", 0.8402, 0.3439, 0.1242], ["W", 0.3409, 0.0102, 0.0601], ["S", 0.0076, 0.6765, 0.9969], ["S", 0.0071, 0.6775, 0.1235], ["W", 0.175, 0.1776, 0.0612], ["S", 0.8409, 0.8443, 0.9973], ["S", 0.8417, 0.8436, 0.1239], ["W", 0.3408, 0.5101, 0.0612], ["S", 0.0089, 0.177, 0.9991], ["S", 0.0078, 0.1771, 0.1246], ["W", 0.5073, 0.8431, 0.061], ["S", 0.174, 0.5094, 0.9977], ["S", 0.1741, 0.5108, 0.1245], ["W", 0.507, 0.3431, 0.0607], ["S", 0.1742, 0.0109, 0.9969], ["S", 0.1741, 0.0102, 0.1229], ["W", 0.674, 0.6775, 0.0607], ["S", 0.3406, 0.3434, 0.9975], ["S", 0.3414, 0.3434, 0.1245], ["W", 0.841, 0.01, 0.0614], ["S", 0.5069, 0.6766, 0.9976], ["S", 0.5079, 0.6772, 0.1243], ["W", 0.674, 0.1768, 0.0608], ["S", 0.3408, 0.8431, 0.9973], ["S", 0.3403, 0.8441, 0.1237], ["W", 0.8417, 0.5104, 0.0604], ["S", 0.5079, 0.1771, 0.9971], ["S", 0.5065, 0.1763, 0.1236], ["W", 0.0073, 0.8431, 0.0601], ["S", 0.6742, 0.5099, 0.9974], ["S", 0.6748, 0.5108, 0.1233], ["W", 0.0079, 0.3438, 0.0614], ["S", 0.6746, 0.0103, 0.9978], ["S", 0.6742, 0.0108, 0.1243], ["O", 0.8187, 0.8652, 0.5069], ["Ti", 0.74, 0.7765, 0.4458], ["Ti", 0.8396, 0.7283, 0.3431], ["O", 0.2879, 0.9095, 0.7669], ["O", 0.0123, 0.6139, 0.2479], ["B", 0.6498, 0.8087, 0.6957], ["Ti", 0.9814, 0.0486, 0.5103], ["O", 0.6621, 0.9223, 0.671], ["O", 0.1077, 0.0849, 0.4578], ["Ti", 0.7213, 0.0187, 0.3494], ["Ti", 0.1551, 0.1366, 0.614], ["Ti", 0.337, 0.5928, 0.5466], ["O", 0.8899, 0.1455, 0.3131], ["O", 0.1652, 0.8666, 0.452], ["Ti", 0.0218, 0.1202, 0.8306], ["O", 0.335, 0.2801, 0.6139], ["O", 0.0896, 0.8177, 0.8673], ["Ti", 0.6383, 0.4221, 0.427], ["Ti", 0.1409, 0.7621, 0.8065], ["Ti", 0.9589, 0.2898, 0.5855], ["Ti", 0.0708, 0.5597, 0.6887], ["O", 0.914, 0.8496, 0.4108], ["O", 0.5704, 0.5078, 0.6092], ["O", 0.2061, 0.6523, 0.8387], ["N", 0.1376, 0.2002, 0.3455], ["O", 0.4142, 0.0952, 0.8434], ["Ti", 0.1183, 0.7801, 0.2891], ["O", 0.0351, 0.8383, 0.7561], ["O", 0.156, 0.9877, 0.6573], ["N", 0.366, 0.4459, 0.5101], ["O", 0.0679, 0.2043, 0.5622], ["O", 0.8074, 0.8909, 0.3216], ["O", 0.052, 0.8983, 0.3258], ["O", 0.7055, 0.6088, 0.2927], ["N", 0.9477, 0.6289, 0.3379], ["B", 0.4376, 0.4972, 0.4592], ["O", 0.6387, 0.0527, 0.837], ["O", 0.7979, 0.1615, 0.612], ["O", 0.52, 0.2115, 0.4441], ["O", 0.2024, 0.9078, 0.2341], ["O", 0.0621, 0.974, 0.565], ["O", 0.2285, 0.8441, 0.5596], ["O", 0.2956, 0.6899, 0.6909], ["Ti", 0.05, 0.8049, 0.5942], ["Ti", 0.4151, 0.4669, 0.658], ["N", 0.6225, 0.1059, 0.7377], ["N", 0.9176, 0.4004, 0.312], ["Ti", 0.3209, 0.8085, 0.6188], ["O", 0.4423, 0.9384, 0.4153], ["O", 0.1014, 0.4298, 0.7359], ["O", 0.8694, 0.7128, 0.6217], ["Ti", 0.1693, 0.7106, 0.4952], ["O", 0.3933, 0.6836, 0.3661], ["B", 0.5344, 0.186, 0.4987], ["Ti", 0.9498, 0.4904, 0.3931], ["O", 0.6437, 0.3474, 0.2359], ["O", 0.787, 0.6352, 0.8014], ["B", 0.2782, 0.3324, 0.8459], ["Ti", 0.992, 0.0389, 0.3043], ["O", 0.6269, 0.2492, 0.6537], ["Ti", 0.4911, 0.9833, 0.7869], ["O", 0.9197, 0.3645, 0.8395], ["O", 0.1646, 0.3416, 0.8254], ["O", 0.9158, 0.9305, 0.8363], ["Ti", 0.5104, 0.0973, 0.3804], ["N", 0.0191, 0.5888, 0.7684], ["B", 0.4175, 0.726, 0.7177], ["O", 0.8808, 0.1388, 0.4914], ["O", 0.0623, 0.1883, 0.6631], ["O", 0.5756, 0.0207, 0.3206], ["Ti", 0.4687, 0.7828, 0.4258], ["O", 0.5115, 0.6818, 0.6964], ["Ti", 0.2068, 0.0126, 0.7284], ["Ti", 0.1265, 0.9666, 0.4101], ["O", 0.581, 0.3208, 0.3528], ["O", 0.3159, 0.0911, 0.372], ["Ti", 0.8668, 0.8128, 0.7777], ["O", 0.3865, 0.1642, 0.7281], ["Ti", 0.5755, 0.2653, 0.7191], ["O", 0.7158, 0.6138, 0.4001], ["N", 0.9143, 0.1435, 0.8855], ["O", 0.4541, 0.2037, 0.5357], ["B", 0.951, 0.5397, 0.294], ["O", 0.3133, 0.5036, 0.6166], ["O", 0.0383, 0.0482, 0.2345], ["Ti", 0.5915, 0.4202, 0.2911], ["B", 0.3294, 0.1371, 0.8524], ["O", 0.0278, 0.4274, 0.6355], ["O", 0.7578, 0.8077, 0.7215], ["O", 0.8808, 0.519, 0.6843], ["O", 0.6139, 0.4634, 0.4962], ["O", 0.67, 0.885, 0.4119], ["O", 0.0994, 0.6111, 0.4342], ["B", 0.8925, 0.4965, 0.5454], ["Ti", 0.4717, 0.3798, 0.5483], ["O", 0.5295, 0.646, 0.4553], ["O", 0.9817, 0.6394, 0.5356], ["N", 0.7996, 0.4139, 0.4377], ["O", 0.643, 0.4666, 0.7092], ["O", 0.1679, 0.5674, 0.5443], ["O", 0.7108, 0.1435, 0.4005], ["O", 0.9135, 0.3854, 0.5286], ["Ti", 0.8186, 0.5196, 0.7573], ["Ti", 0.6375, 0.0769, 0.6578], ["Ti", 0.7854, 0.1973, 0.8026], ["Ti", 0.3297, 0.2704, 0.3579], ["O", 0.3526, 0.7274, 0.4841], ["B", 0.2751, 0.6406, 0.3352], ["Ti", 0.1226, 0.269, 0.7276], ["O", 0.1239, 0.1093, 0.7596], ["O", 0.779, 0.4545, 0.578], ["O", 0.6396, 0.1573, 0.509], ["O", 0.4337, 0.7596, 0.5853], ["Ti", 0.0882, 0.4796, 0.8096], ["O", 0.4026, 0.3575, 0.2934], ["O", 0.2483, 0.7439, 0.3172], ["O", 0.4484, 0.9768, 0.6421], ["N", 0.241, 0.1886, 0.8592], ["O", 0.4046, 0.4528, 0.85], ["O", 0.1192, 0.7253, 0.6459], ["O", 0.1922, 0.5017, 0.3253], ["O", 0.7222, 0.3384, 0.779], ["O", 0.9249, 0.1629, 0.7733], ["O", 0.3108, 0.375, 0.7175], ["Ti", 0.8014, 0.2377, 0.4678], ["O", 0.4201, 0.4118, 0.4144], ["O", 0.9911, 0.3381, 0.4073], ["Ti", 0.0475, 0.3215, 0.3417], ["O", 0.4664, 0.8123, 0.7617], ["Ti", 0.7459, 0.5307, 0.6368], ["H", 0.1059, 0.021, 0.2225], ["H", 0.8219, 0.3204, 0.3002], ["H", 0.6964, 0.4029, 0.2051], ["H", 0.2616, 0.8989, 0.2072], ["H", 0.4815, 0.4421, 0.8627], ["H", 0.9327, 0.2354, 0.9022], ["H", 0.8343, 0.0607, 0.9048], ["H", 0.0292, 0.8587, 0.8686]]}, "structure_after_r2scan": {"lattice_angstrom": [[10.97, 0.0, 0.0], [-5.485, 9.5, 0.0], [0.0, 0.0, 24.679]], "sites_fractional": [["W", 0.1861, 0.6969, 0.0567], ["S", 0.8537, 0.3635, 0.9934], ["S", 0.8528, 0.364, 0.1207], ["W", 0.3533, 0.0303, 0.0563], ["S", 0.0197, 0.6965, 0.9929], ["S", 0.0198, 0.6975, 0.1202], ["W", 0.1874, 0.1976, 0.0573], ["S", 0.8533, 0.8644, 0.993], ["S", 0.8534, 0.8634, 0.1204], ["W", 0.3534, 0.5306, 0.0571], ["S", 0.0217, 0.1981, 0.9944], ["S", 0.0204, 0.1975, 0.121], ["W", 0.5199, 0.8635, 0.057], ["S", 0.1864, 0.5299, 0.9933], ["S", 0.187, 0.5312, 0.1208], ["W", 0.52, 0.3636, 0.0569], ["S", 0.1865, 0.0308, 0.9931], ["S", 0.1867, 0.0303, 0.1198], ["W", 0.6867, 0.6974, 0.0567], ["S", 0.3534, 0.3638, 0.9936], ["S", 0.3541, 0.3642, 0.1209], ["W", 0.8537, 0.0307, 0.0573], ["S", 0.5196, 0.6969, 0.9932], ["S", 0.5204, 0.6972, 0.1206], ["W", 0.6864, 0.197, 0.057], ["S", 0.3532, 0.8632, 0.993], ["S", 0.3529, 0.8637, 0.1202], ["W", 0.8536, 0.5307, 0.0568], ["S", 0.5203, 0.1974, 0.9929], ["S", 0.519, 0.1961, 0.1202], ["W", 0.0197, 0.8634, 0.0565], ["S", 0.6866, 0.5304, 0.9932], ["S", 0.6868, 0.531, 0.1203], ["W", 0.0204, 0.3642, 0.0574], ["S", 0.6865, 0.0301, 0.9937], ["S", 0.6866, 0.0305, 0.1207], ["O", 0.8154, 0.8561, 0.5083], ["Ti", 0.7354, 0.7695, 0.4472], ["Ti", 0.8343, 0.7208, 0.3439], ["O", 0.2807, 0.9019, 0.7666], ["O", 0.0135, 0.6127, 0.2483], ["B", 0.6456, 0.8009, 0.6953], ["Ti", 0.9778, 0.04, 0.5096], ["O", 0.6563, 0.915, 0.6716], ["O", 0.1081, 0.0794, 0.4582], ["Ti", 0.719, 0.0137, 0.3503], ["Ti", 0.1492, 0.1317, 0.6136], ["Ti", 0.3384, 0.5909, 0.5464], ["O", 0.8868, 0.1394, 0.3148], ["O", 0.1606, 0.8582, 0.4534], ["Ti", 0.0163, 0.1167, 0.8292], ["O", 0.329, 0.272, 0.6131], ["O", 0.088, 0.8275, 0.8673], ["Ti", 0.64, 0.4173, 0.4278], ["Ti", 0.136, 0.76, 0.8086], ["Ti", 0.9613, 0.286, 0.5907], ["Ti", 0.0722, 0.5605, 0.6917], ["O", 0.9105, 0.8425, 0.4118], ["O", 0.568, 0.4954, 0.6118], ["O", 0.2032, 0.6533, 0.8412], ["N", 0.1326, 0.1939, 0.3455], ["O", 0.3968, 0.087, 0.844], ["Ti", 0.1172, 0.7783, 0.2889], ["O", 0.0305, 0.8351, 0.7556], ["O", 0.1491, 0.9822, 0.6574], ["N", 0.3672, 0.4412, 0.5115], ["O", 0.0606, 0.1961, 0.5609], ["O", 0.8034, 0.884, 0.3229], ["O", 0.0483, 0.8929, 0.3267], ["O", 0.6991, 0.6005, 0.2946], ["N", 0.9426, 0.622, 0.3378], ["B", 0.4356, 0.4907, 0.4598], ["O", 0.6241, 0.0459, 0.8389], ["O", 0.7971, 0.1587, 0.6147], ["O", 0.5216, 0.2087, 0.4447], ["O", 0.2013, 0.9113, 0.2355], ["O", 0.0585, 0.9688, 0.5654], ["O", 0.2246, 0.8385, 0.5608], ["O", 0.2929, 0.6848, 0.6915], ["Ti", 0.0499, 0.8037, 0.5966], ["Ti", 0.4123, 0.4627, 0.6583], ["N", 0.6149, 0.0959, 0.7378], ["N", 0.9211, 0.3965, 0.3103], ["Ti", 0.3181, 0.8025, 0.6195], ["O", 0.44, 0.9348, 0.416], ["O", 0.1046, 0.4317, 0.7386], ["O", 0.8675, 0.7043, 0.622], ["Ti", 0.1657, 0.705, 0.4962], ["O", 0.398, 0.6874, 0.3652], ["B", 0.5366, 0.181, 0.499], ["Ti", 0.9514, 0.4878, 0.3935], ["O", 0.6429, 0.3396, 0.2365], ["O", 0.7875, 0.6327, 0.8029], ["B", 0.2669, 0.3237, 0.8495], ["Ti", 0.9872, 0.0319, 0.3046], ["O", 0.6233, 0.2443, 0.6556], ["Ti", 0.4853, 0.9757, 0.7871], ["O", 0.9195, 0.3677, 0.8424], ["O", 0.158, 0.3377, 0.8278], ["O", 0.9069, 0.9289, 0.8349], ["Ti", 0.5115, 0.0947, 0.3802], ["N", 0.0173, 0.5884, 0.7698], ["B", 0.4148, 0.7198, 0.7181], ["O", 0.8772, 0.1255, 0.4865], ["O", 0.0578, 0.1909, 0.6616], ["O", 0.5741, 0.0179, 0.3209], ["Ti", 0.4678, 0.7817, 0.4267], ["O", 0.5073, 0.6743, 0.6962], ["Ti", 0.202, 0.0074, 0.729], ["Ti", 0.1223, 0.9584, 0.4109], ["O", 0.5876, 0.3177, 0.3535], ["O", 0.312, 0.0867, 0.3734], ["Ti", 0.8625, 0.8078, 0.7773], ["O", 0.3821, 0.1581, 0.728], ["Ti", 0.5724, 0.2575, 0.7215], ["O", 0.7132, 0.6084, 0.4014], ["N", 0.8814, 0.1358, 0.8775], ["O", 0.4567, 0.1981, 0.5366], ["B", 0.95, 0.5361, 0.294], ["O", 0.3104, 0.4977, 0.6168], ["O", 0.0306, 0.0379, 0.2345], ["Ti", 0.5885, 0.4116, 0.2913], ["B", 0.3099, 0.1254, 0.8546], ["O", 0.0301, 0.4276, 0.6385], ["O", 0.7538, 0.798, 0.7201], ["O", 0.8795, 0.514, 0.6867], ["O", 0.612, 0.458, 0.4968], ["O", 0.6681, 0.8816, 0.4141], ["O", 0.1007, 0.6056, 0.4345], ["B", 0.8935, 0.4873, 0.547], ["Ti", 0.4717, 0.3728, 0.5494], ["O", 0.5262, 0.6399, 0.4558], ["O", 0.9809, 0.6291, 0.5361], ["N", 0.8028, 0.4117, 0.4391], ["O", 0.6433, 0.4591, 0.7125], ["O", 0.1686, 0.5635, 0.5459], ["O", 0.7079, 0.1394, 0.4006], ["O", 0.9149, 0.3751, 0.531], ["Ti", 0.8131, 0.5108, 0.7599], ["Ti", 0.6324, 0.0709, 0.6591], ["Ti", 0.7844, 0.1922, 0.8093], ["Ti", 0.3228, 0.2626, 0.3594], ["O", 0.351, 0.7238, 0.4853], ["B", 0.275, 0.6406, 0.3371], ["Ti", 0.1186, 0.2691, 0.7271], ["O", 0.1182, 0.1074, 0.7589], ["O", 0.7793, 0.4452, 0.5796], ["O", 0.6413, 0.1509, 0.509], ["O", 0.4339, 0.7552, 0.5868], ["Ti", 0.0865, 0.4797, 0.8123], ["O", 0.3998, 0.3462, 0.2949], ["O", 0.2445, 0.7414, 0.319], ["O", 0.4424, 0.9715, 0.6433], ["N", 0.2212, 0.1772, 0.8619], ["O", 0.3956, 0.4397, 0.8557], ["O", 0.1178, 0.7238, 0.6483], ["O", 0.1919, 0.5, 0.3297], ["O", 0.7185, 0.3292, 0.7821], ["O", 0.9226, 0.1648, 0.7731], ["O", 0.3077, 0.3702, 0.7178], ["Ti", 0.8048, 0.2339, 0.4685], ["O", 0.4175, 0.4045, 0.4154], ["O", 0.988, 0.3322, 0.4075], ["Ti", 0.045, 0.318, 0.3416], ["O", 0.4638, 0.8047, 0.7623], ["Ti", 0.747, 0.522, 0.6385], ["H", 0.1044, 0.0174, 0.2238], ["H", 0.8203, 0.3182, 0.3037], ["H", 0.717, 0.3862, 0.2101], ["H", 0.2722, 0.9164, 0.2108], ["H", 0.4656, 0.4245, 0.8729], ["H", 0.9117, 0.2209, 0.9017], ["H", 0.8085, 0.0474, 0.8968], ["H", 0.0142, 0.8499, 0.8729]]}, "definitions": "The barrier for holes is the channel's valence edge less the insulator's, and that for electrons is the insulator's conduction edge less the channel's. By our own rule, the glass's valence edge passes over one filled level for every 20 anions, which in oxides usually puts it 0.2 to 0.7 eV under the highest, and with nitrogen can put it further. Its conduction edge passes over up to as many empty levels that are spread over fewer than ten atoms.", "run_times": ["r²SCAN and HSE06 on the channel in our DFT code, 2 runs (3 to 12 atoms): 22 to 28 s each on 16 vCPUs (AMD EPYC, Intel Xeon).", "melt, quench and vibrations of the glass with PET-MAD, 6 runs (112 atoms): 1,031 to 2,638 s each on 4 vCPUs (AMD EPYC, Intel Xeon).", "r²SCAN relaxation of the glass in our DFT code, 6 runs (112 atoms): 287 to 1,018 s each on 16 vCPUs (AMD EPYC, Intel Xeon).", "levels of the glass in our DFT code, once with HSE06 and twice with dielectric-dependent PBE0, 6 runs (112 atoms): 287 to 1,979 s each on 16 vCPUs (AMD EPYC, Intel Xeon).", "melt and quench of the film with PET-MAD, 16 runs (138 atoms): 1,077 to 2,976 s each on 4 vCPUs (AMD EPYC, Intel Xeon).", "relaxation of the sheet on the film with PET-MAD and D3, 16 runs (174 atoms): 330 to 951 s each on 4 vCPUs (AMD EPYC, Intel Xeon).", "r²SCAN+rVV10 relaxation of the stack in our DFT code, 16 runs (174 atoms): 72 to 234 s each on 16 vCPUs (AMD EPYC, Intel Xeon)."]}